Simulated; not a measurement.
{"material": "amorphous Ge₃₆Sb₁₈Si₁₅Se₃₁", "nominal_atomic_percent": {"Ge": 36.0, "Sb": 18.0, "Se": 31.0, "Si": 15.0}, "how_its_cells_were_made": "A learned potential (a NEP) cooled 6 melts of about 100 atoms (starting temperature 1200 K) at 0.7 K/ps, under 0.3 GPa, and another, PET-MAD, annealed them. VASP, in r²SCAN+rVV10 without spin, then relaxed each glass's atoms and volume at 0 K. The melts were cooled under a load, which was chosen to bring six trial glasses near their measured densities. So fast a quench leaves more disorder than a real glass has, and the composition may really crystallise or unmix.", "cells": 6, "density": {"method": "The volume that VASP's r²SCAN+rVV10 gave after the learned potential's quench.", "known_error": "It was about 4% under the measured density in 32 chalcogenide glasses and films.", "g_per_cm3": 4.69}, "thermal_conductivity": {"method": "Calculated by the harmonic theory of Allen and Feldman, in r²SCAN+rVV10 without spin, by our plane-wave PAW DFT code. That relaxed each cell's atoms again at its volume, to 0.003 eV/Å, and found its force constants by perturbation theory, at 300 eV and Γ. They were interpolated to 4×4×4 wavevectors, with the long-ranged forces of the Born charges. Those forces are left out in cells 1, 2, 3, 4 and 5, and the levels there are smeared by 0.05 eV. A mode's diffusivity sums its couplings to the others by the heat flux, and we gave that sum's delta function a Gaussian's standard deviation of 0.47 to 0.48 meV, which is four spacings of the lower half of the modes. The modes have Bose–Einstein statistics, and the structure is frozen at every temperature. Anharmonicity, the long free paths of sound waves, any electrons' heat and a film's interfaces are left out.", "known_error": "It usually reads low, and it failed its check on changes. For about 35 chalcogenide glasses and films at room temperature, it gave a median of about 0.75 of the measured value, and 0.6 to 1.15 for eight in ten. Most bulk selenides read about 0.7, as did Ge₂Sb₂Te₅, the best-measured film, while one laboratory's films and two Te-rich glasses mostly read high. It followed the changes among bulk Ge–Ga–Se glasses, but among like tellurides it did worse than assuming none. Other temperatures are unchecked, and many such glasses soften or crystallise below 600 K.", "numerical_tests": "In tests on about ten chalcogenide cells, another k-point moved the value at 300 K by up to 4%, and the recommended 500 eV by about 1% at most. Leaving out the Born charges' forces lowered it by 2 to 6%. VASP's force constants, with our own sum, gave 7% more in one cell. Twice the atoms moved GeSe₂'s by −1 ± 3%.", "cautions": ["Some of these results are doubtful; see the notes after them."], "at_300_k_w_per_m_k": 0.187, "its_standard_error_over_the_cells": 0.005, "by_cell_at_300_k_w_per_m_k": {"1": 0.203, "2": 0.185, "3": 0.165, "4": 0.184, "5": 0.192, "6": 0.192}, "thermal_diffusivity_at_300_k_mm2_per_s": 0.132, "by_temperature_w_per_m_k": {"100 K": 0.166, "150 K": 0.178, "200 K": 0.183, "250 K": 0.185, "300 K": 0.187, "400 K": 0.188, "500 K": 0.189, "600 K": 0.189}, "notes_on_the_results": {"cautions": ["In cell 5, some interpolated modes away from Γ are imaginary, and are left out.", "Cell 2: Its response to a field was very uneven, or off by over 10% by the program's estimate, so it was run again without the field.", "Cell 5: It had an imaginary mode of 5.4 cm⁻¹ at Γ, and was pushed along that and relaxed again."]}}, "minimum_thermal_conductivity": {"method": "Cahill and Pohl's formula, for comparison, with the speeds of sound from Voigt's averages of VASP's r²SCAN+rVV10 elastic constants. For those a learned potential proposed how the ions follow a strain.", "known_error": "It reads high. For about 35 chalcogenides, the value at 300 K was a median 1.3 times the measured one, and 1.1 to 2.1 for eight in ten. Such cells' Young's moduli average about 14% under the measured ones, so the speeds are probably a little low.", "longitudinal_and_transverse_speeds_km_per_s": [3.17, 1.83], "at_300_k_w_per_m_k": 0.41, "at_high_temperature_w_per_m_k": 0.42}, "thermodynamics": {"method": "Our harmonic sums over the same r²SCAN+rVV10 modes of our DFT code, at constant volume.", "known_error": "They weren't checked against measurements. They leave out anharmonicity, expansion, the glass transition and the configurational entropy.", "heat_capacity_j_per_g_k": {"100 K": 0.207, "150 K": 0.253, "200 K": 0.278, "250 K": 0.293, "300 K": 0.301, "400 K": 0.311, "500 K": 0.316, "600 K": 0.318}, "vibrational_entropy_at_300_k_j_per_k_and_mole_of_atoms": 37.0, "zero_point_energy_mev_per_atom": 31.7}, "vibrations": {"method": "Our sums over the same harmonic r²SCAN+rVV10 modes and Allen–Feldman diffusivities of our DFT code, with the cells pooled. A participation ratio is 1 where all atoms share a mode's energy equally.", "known_error": "They weren't checked against measurements. In four cells of various glasses, VASP's wavenumbers agreed within about 5 cm⁻¹ (root mean square). So small a cell describes the lowest band poorly, and overstates a localised mode's participation ratio.", "columns": ["per cent of the modes", "their mean diffusivity in mm²/s", "per cent of the conductivity at 300 K", "their mean participation ratio at Γ", "per cent of the infrared intensity at Γ, by the Born charges of cell 6"], "by_wavenumber_per_cm": {"0 to 50": [10.0, 0.4, 32.5, 0.35, 1.8], "50 to 100": [25.8, 0.209, 43.6, 0.44, 9.1], "100 to 150": [15.8, 0.109, 13.6, 0.34, 7.9], "150 to 200": [13.8, 0.057, 6.1, 0.21, 11.8], "200 to 250": [13.3, 0.028, 2.8, 0.14, 12.0], "250 to 300": [7.2, 0.013, 0.7, 0.08, 5.3], "300 to 350": [2.2, 0.004, 0.1, 0.03, 3.4], "350 to 400": [5.9, 0.01, 0.4, 0.04, 23.5], "400 to 450": [4.6, 0.011, 0.3, 0.05, 18.8], "450 to 500": [1.1, 0.001, 0.0, 0.03, 6.3], "500 to 550": [0.1, 0.0, 0.0, 0.02, 0.0]}}, "run_times": ["r²SCAN+rVV10 relaxation, perturbation theory and Allen–Feldman sums in our DFT code, 5 runs (100 atoms): 659 to 1,592 s each on 16 vCPUs (AMD EPYC).", "r²SCAN+rVV10 relaxation, perturbation theory with a field and Allen–Feldman sums in our DFT code, 2 runs (100 atoms): 809 to 1,155 s each on 16 vCPUs (AMD EPYC)."]}